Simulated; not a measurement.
{"material": "amorphous Al₅₉Si₄₁ oxynitride with 12% N", "family": "amorphous high-κ oxides", "design": {"base": "Al", "second": "Si", "second_percent": 41, "third": null, "third_percent": 0, "fourth": null, "fourth_percent": 0, "nitrogen": 12}, "nominal_atomic_percent": {"Al": 22.62, "N": 7.4, "O": 54.26, "Si": 15.72}, "method": "The learned potential PET-MAD-S 1.6 cooled 6 melts of about 100 atoms (starting temperature 3500 to 4200 K) at 78 to 92 K/ps, with its pressure corrected to DFT's, to 45% of their starting temperature, and then to 300 K in a few ps. r²SCAN+rVV10 then relaxed each glass's atoms and volume at 0 K. Springs kept the hot anions from pairing. So fast a quench leaves more disorder than a real glass has, and the composition may really crystallise or unmix. VASP then calculated the cells in r²SCAN+rVV10 at one k-point, without spin. A cell counts as relaxed if no force is over 0.15 eV/Å. A learned potential proposes how the ions follow a strain or a field, and directions in which it slides are pinned. That can leave one cell's modulus a fifth too high. The moduli are Voigt's averages, an upper bound. Neighbours are counted within 1.32 times the cation's usual distance to its three nearest anions, and their means are over the cations. The mean bond length averages each kind of bond's median. The formation energy is from the elements' crystals and molecules, whose runs had their own cutoff and k-meshes, with no correction. The electrons' responses are plain r²SCAN's. The spectrum is of independent electrons on a finer mesh, with the empty bands raised by HSE06's shift. Tauc's line is fitted where α is 30,000 to 200,000 per cm, and no gap is given where it ends well below the cells' lowest transitions. The index is at 633 nm, from ε∞ in a finite field, with that spectrum's dispersion.", "check_against_measurements": {"summary": "Against measurements on dense films and bulk glasses of oxides and oxynitrides, this method's mean error, and its root-mean-square error in a change, were: density 1% low and 5% (45 cases); Young's modulus 18% low and 21% (29 cases); index 1% high and 3% (34 cases); dielectric constant κ 3% low and 37% (76 cases); Tauc gap 13% low and 23% (31 cases, and 1 with no value). Over amorphous materials of all sorts, they were 1% high and 2% for 50 bond lengths, and 1% high and 13% for 53 coordination numbers. No formation energy or thermal conductivity was compared.", "properties": {"density": {"bar": "met", "least_change_taken_as_resolved": "12%"}, "Young's modulus": {"bar": "missed, with an error in a change of 21% (23% among films), against a bar of 11% and 64% for predicting no change", "least_change_taken_as_resolved": "26%"}, "refractive index": {"bar": "missed, with an error in a change of 4.1% among films, against a bar of 3.5% and 19% for predicting no change", "least_change_taken_as_resolved": "7%"}, "dielectric constant κ": {"bar": "missed, with an error in a change of 37% (45% among films), against a bar of 15% and 90% for predicting no change", "least_change_taken_as_resolved": "57%"}, "Tauc gap": {"bar": "missed, with an error in a change of 23%, against a bar of 9% and 39% for predicting no change", "least_change_taken_as_resolved": "26%"}, "mean bond length": {"bar": "missed, with an error in a change of 2.7% among films, against a bar of 2% and 22% for predicting no change", "least_change_taken_as_resolved": "4%"}, "mean coordination number": {"bar": "missed, with an error in a change of 13% (15% among films), against a bar of 10% and 69% for predicting no change", "least_change_taken_as_resolved": "17%"}}}, "density_g_per_cm3": {"mean": 2.779, "standard_error": 0.027, "cells": 6}, "youngs_modulus_gpa": {"mean": 118.852, "standard_error": 2.82, "cells": 5}, "refractive_index": {"mean": 1.638, "standard_error": 0.006, "cells": 4}, "static_dielectric_constant": {"mean": 6.467, "standard_error": 0.255, "cells": 4}, "tauc_gap_ev": {"mean": 5.676, "standard_error": 0.06, "cells": 4}, "mean_coordination": {"mean": 4.226, "standard_error": 0.025, "cells": 6}, "mean_bond_length_angstrom": {"mean": 1.748, "standard_error": 0.002, "cells": 6}, "formation_energy_ev_per_atom": {"mean": -2.823, "standard_error": 0.011, "cells": 6}, "reuss_lower_bound_on_youngs_modulus_gpa": 103.811, "neighbours": {"Al": {"N": {"number": 0.588, "median_distance_angstrom": 1.866}, "O": {"number": 3.772, "median_distance_angstrom": 1.808}}, "N": {"Al": {"number": 1.818, "median_distance_angstrom": 1.866}, "Si": {"number": 1.455, "median_distance_angstrom": 1.704}}, "O": {"Al": {"number": 1.574, "median_distance_angstrom": 1.808}, "Si": {"number": 0.966, "median_distance_angstrom": 1.629}}, "Si": {"N": {"number": 0.681, "median_distance_angstrom": 1.704}, "O": {"number": 3.351, "median_distance_angstrom": 1.629}}}, "spectrum": {"note": "Near and below the gap it includes the defect states that so fast a quench leaves.", "photon_energy_ev": [4.7, 5.2, 5.7, 6.2, 6.7, 7.2, 7.7, 8.2, 8.7], "epsilon_2": [0.004, 0.006, 0.04, 0.096, 0.18, 0.377, 0.574, 0.778, 1.093]}, "notes_on_the_results": {"remarks": ["Cell 1 gave no elastic constants. They came out unstable, which this method's noise can cause.", "HSE06's highest filled and lowest empty levels at Γ, which may be a defect's, lie 5.12, 4.44, 4.57, 4.68 eV apart in the cells. It puts the six levels on each side of the gap 1.03 eV further apart, on average, than r²SCAN does.", "Tauc's line is fitted to the cells' mean r²SCAN spectrum of independent electrons, raised by that much, where α is 30,000 to 200,000 cm⁻¹. α first reaches 10,000 cm⁻¹ at 5.95 eV and 100,000 cm⁻¹ at 7.60 eV.", "The cells' own indices are 1.641, 1.621, 1.648, 1.642, and those cells' mean density is 2.765 g/cm³."]}, "run_times": ["melt and quench on the learned potential PET-MAD-S 1.6 (with VASP's single points, to correct its pressure), 6 runs (99 to 102 atoms): 2,600 to 6,880 s each on 4 vCPUs (AMD EPYC, Intel Xeon).", "r²SCAN+rVV10 relaxation in VASP, 6 runs (99 to 102 atoms): 259 to 756 s each on 16 vCPUs (AMD EPYC).", "r²SCAN response to a field in VASP, 4 runs (99 to 102 atoms): 420 to 852 s each on 16 vCPUs (AMD EPYC, Intel Xeon).", "r²SCAN+rVV10 force constants in VASP, 4 runs (99 to 102 atoms): 314 to 1,245 s each on 16 vCPUs (AMD EPYC, Intel Xeon).", "r²SCAN+rVV10 elastic constants in VASP, with no result: 636 s on 16 vCPUs (Intel Xeon).", "HSE06 levels in VASP, 4 runs (99 to 102 atoms): 82 to 115 s each on 16 vCPUs (AMD EPYC, Intel Xeon).", "r²SCAN optical spectrum in VASP, 4 runs (99 to 102 atoms): 311 to 690 s each on 16 vCPUs (AMD EPYC, Intel Xeon).", "r²SCAN+rVV10 elastic constants in VASP, 5 runs (99 to 102 atoms): 588 to 820 s each on 16 vCPUs (AMD EPYC, Intel Xeon)."]}